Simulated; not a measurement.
{"formula": "TlCuAsO4", "space_group": "C2/c", "property": "electric field gradients and quadrupole couplings", "method": {"name": "r²SCAN+U (U = 3 eV on Cu)", "program": "dft", "known_error": "In our tests on 74 crystals, none a known magnet or with a U, 83 quadrupole couplings lay typically 10% from the measured ones, but small ones can be far off, and in four salts with nearly degenerate d orbitals Fe's Mössbauer splittings were mostly 1.6 to 3 times too large."}, "notes": ["The gradients are for atoms at rest. Vzz is the tensor's principal value of largest size. A coupling is the size of eQVzz/h, for the isotope's tabulated quadrupole moment Q (Stone, IAEA, INDC(NDS)-0833, 2021). A site's number counts its element's sites in the structure's order.", "Spin–orbit coupling is left out, which can move the gradients at and beside Tl. In our tests it moved some heavy elements' by next to nothing, and Bi's in Bi₂Se₃ by over half.", "We haven't compared a gradient at Tl with measurement, so the known error doesn't cover it.", "The gradients are those of the magnetic state, whose order, uneven filling of the orbitals or slight distortion can give a site a gradient or an asymmetry that the structure's symmetry forbids. Where it makes a site's atoms differ, the largest is given. An NQR line leaves out the hyperfine field of that order, which would split it.", "The remaining notes are on the crystal's structure and ground state.", "In our tests on ten oxides and oxychlorides of divalent Cu, the gap in r²SCAN with a U missed measured ones by 0.4 eV on average, and was from 1.0 too narrow to 0.4 too wide.", "r²SCAN+U can choose the wrong magnetic order, or give one to a crystal that really has none.", "Where Cu is beyond divalent, the gap and the moments can be false: r²SCAN with a U gave both to LaCuO₃, whose films are paramagnetic metals (Wang et al., arXiv:2504.07369, 2025)."], "caution": "Some of these results are doubtful; see the notes after them.", "structure": {"cell": {"a": 6.904, "b": 7.129, "c": 18.314, "beta": 92.97}, "sites": [["Tl", "8f", -0.0005, 0.2027, 0.0622], ["Cu", "8f", 0.249, 0.0776, 0.7496], ["As", "8f", 0.0239, 0.3274, 0.8545], ["O", "8f", 0.1064, 0.128, 0.6592], ["O", "8f", 0.1065, 0.4723, 0.1602], ["O", "8f", 0.1315, 0.3331, 0.9376], ["O", "8f", 0.1965, 0.3274, 0.7885]], "relaxed_in": "r²SCAN+U (U = 3 eV on Cu)", "starting_structure": "a calculated one from the Materials Project"}, "values": {"sites": {"Tl": {"Vzz_1e21_V_per_m2": -12.1, "asymmetry": 0.5}, "Cu": {"Vzz_1e21_V_per_m2": -8.74, "asymmetry": 0.27, "Vzz_axis": "at 89° to its shortest bond (to O)", "isotope": "63Cu", "quadrupole_coupling_size_MHz": 46.5, "highest_NQR_line_MHz": 23.5}, "As": {"Vzz_1e21_V_per_m2": 7.21, "asymmetry": 0.97, "isotope": "75As", "quadrupole_coupling_size_MHz": 54.2, "highest_NQR_line_MHz": 31.1}, "O1": {"Vzz_1e21_V_per_m2": 12.3, "asymmetry": 0.34, "isotope": "17O", "quadrupole_coupling_size_MHz": 7.63, "highest_NQR_line_MHz": 2.24}, "O2": {"Vzz_1e21_V_per_m2": 11.9, "asymmetry": 0.43, "isotope": "17O", "quadrupole_coupling_size_MHz": 7.34, "highest_NQR_line_MHz": 2.13}, "O3": {"Vzz_1e21_V_per_m2": 13.1, "asymmetry": 0.2, "isotope": "17O", "quadrupole_coupling_size_MHz": 8.13, "highest_NQR_line_MHz": 2.42}, "O4": {"Vzz_1e21_V_per_m2": -12.3, "asymmetry": 0.71, "isotope": "17O", "quadrupole_coupling_size_MHz": 7.62, "highest_NQR_line_MHz": 2.12}}}, "ground_state": {"method": "r²SCAN+U", "program": "dft", "energy_above_hull_meV_per_atom": 0, "magnetic_order": "antiferromagnetic"}, "notes_on_the_results": {"notes": ["By Löwdin's projections, Cu's d orbitals hold 9.27 electrons, and dxy + dx²−y² − (dxz + dyz)/2 − dz² is −0.63, with z along the axis of Vzz. These counts move charge from anions to cations, so they compare only between sites with like neighbours, and to about 0.03 electron. A positive imbalance makes Vzz more positive, but uneven p orbitals, which aren't counted, often outweigh it.", "Where the asymmetry is near 1, Vzz's sign and axis say little.", "The remaining notes are on the crystal's structure and ground state.", "The electrons with a U may settle in several states, and this is the lowest that a search found in this cell."]}, "run_times": {"this_property": ["r²SCAN+U single point with electric field gradients (28 atoms, 100 k-points, spin-polarised): 1.7 min on 16 vCPUs (AMD EPYC).", "r²SCAN+U single point (28 atoms, 100 k-points, spin-polarised): 2.0 min on 16 vCPUs (AMD EPYC).", "Together these used 59 vCPU-minutes."]}}